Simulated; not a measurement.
{"property": "formation energy and charge levels of a defect in a 2D semiconductor or insulator", "host": "monolayer WSe₂ (2H)", "formula": "WSe2", "defect": "Au on a site of Se", "symbol": "Au_Se", "series": ["Atoms on a site of Se, in monolayer WSe₂, with what is put in changing", "Monolayers with Au on the site of an anion, with the host changing", "Au_Se in monolayer WSe₂, with the biaxial strain changing"], "method": "Plane-wave PAW DFT in our DFT code, on a free-standing monolayer that repeats only in its plane, with no symmetry and no vibrations. r²SCAN+rVV10 made 60 rough relaxations in a cell of 48 sites at one k-point, from different sites, remade bonds, random moves and net spins, and from the lowest neutral shapes among 120 relaxations in the learned potential PET-MAD and in another. r²SCAN+rVV10 relaxed the lowest few at each charge in the main cell of 108 sites at Γ, and HSE06, which has no dispersion here, relaxed the lowest few of those, and each charge's shape at the next. r²SCAN+rVV10 also tried HSE06's lowest. rev-vdW-DF2 relaxed only r²SCAN+rVV10's lowest, or failing that HSE06's. Each of these three functionals has its own lattice, which is held. Forces were brought under 0.025 eV/Å. The charges from −2 to +2 were tried. The screened hybrid is a single point on HSE06's structure. It is r²SCAN with a share of exact exchange that follows the sheet's calculated screening, from 6% at short range to 100% at long range. Spin–orbit coupling is only in the values that name it, which are single points with any moment along the normal. Each listed charge's lowest state in the main cell was tested by our DFT code's search for lower electronic states. A charged cell is corrected to a lone defect by our own form of the dielectric-slab correction (after Komsa and others, Phys. Rev. X 4, 031044), with r²SCAN+rVV10's static polarisabilities and the far atoms' potentials.", "lab_check_and_known_error": "This kind missed its lab check for levels, sites and ionisation energies, and passed it for the type of doping. The levels were measured by tunnelling in Mo and W dichalcogenides on substrates, while these sheets are free, and are themselves uncertain by 0.1 to 0.35 eV. With spin–orbit shifts added, HSE06's one-electron levels missed 21 measured depths by 0.30 eV on average (14% of the gap, against a mark of 10%), mostly by being shallower, and ordered 87% of clearly different pairs rightly. Its charge transition levels missed 12 by 0.29 eV (15%), the screened hybrid's by 0.27 (14%), and both ordered only 55% rightly. HSE06 had the measured type of doping in 24 of 26 cases, and the site, shape or spin in 10 of 14, some of them measured on thicker crystals, and two hosts' ionisation energies missed by 3% on average. Before doubtful measurements were set aside those were 25 of 29, 10 of 15 and, for three hosts, 6%. No formation energy was checked against a measurement. In r²SCAN+rVV10, and mostly in Mo and W dichalcogenides, a cell about twice as large moved formation energies and levels by 0.02 eV on average (under 1% of the mean energy or gap), though a shallow carrier's can move by 0.2. In that functional VASP repeated 49 formation energies to 0.02 eV on average (0.7% of their mean size), and 99 levels to under 0.01 eV (0.3% of the gap). In 59 cases from across this kind, a search with three times the starts found an HSE06 state that was over 0.1 eV lower (4% of a typical gap) at 10 of 195 charges, by up to 0.85 eV, though at none in a Mo or W dichalcogenide.", "definitions": "A defect counts as named while its guests stay near their sites and no other atom leaves its own by most of a bond. Other defects of the same atoms, such as swaps, weren't searched in full. Charge transition levels are thermodynamic, between the lowest shapes and spins found at each charge, and include the weakly screened energy of charging a sheet in vacuum. Of the band gaps, only the screened hybrid's and G₀W₀'s have that energy too, so a level just beyond another method's edge (a negative depth) can be inside a free sheet's gap. The screened hybrid's depths can be a few tenths of an eV too large, as its gap is mostly wider than G₀W₀'s and lacks spin–orbit coupling. A substrate or a dielectric would narrow the gap, and make donors and acceptors shallower. A carrier spreads over the cell if its mean weight on the outer half of the atoms is over 60% of that on all. A charge that is only such a carrier isn't counted, and a method that doesn't hold a charge has no value for its levels. A defect that is positive at mid-gap acts as a donor, and one that is negative as an acceptor, while a neutral one may still be a deep trap. There two charges are given where a level lies within 0.1 eV, and a neutral defect's spread carrier counts as given up. The screening length is 2π times the in-plane polarisability. One-electron levels are Kohn–Sham eigenvalues above that method's valence band, aligned by the far atoms with no charge correction. They're among the ten bands on either side of the last filled one, less those that spread over the cell. Without spin or spin–orbit coupling each holds two electrons. HSE06's solid reservoirs have r²SCAN+rVV10's cells, which are scaled to its own minimum unless they hold layers, chains or molecules. In a limit that is rich in one of the host's elements, the monolayer sets the other's, and no further compound is considered. A method in which the monolayer is unstable against its elements has no such limits. Heights count from the bent sheet, and nearest atoms are in Å from the defect's middle, with z along the normal. Moments are Hirshfeld's. A small v is a vacancy.", "notes": ["At the charge +2, r²SCAN+rVV10 didn't hold a further hole at the defect.", "In r²SCAN+rVV10 the level to the charge -2 lies well inside the conduction band, and isn't listed."], "host_values": {"lattice_constants_Å": {"HSE06": [3.287], "r²SCAN+rVV10": [3.299], "rev-vdW-DF2": [3.304]}, "bonds_in_HSE06_Å": {"W–Se": [2.52]}, "band_gap_eV": {"HSE06": 2.08, "screened hybrid": 2.58, "r²SCAN+rVV10": 1.7, "rev-vdW-DF2": 1.6, "r²SCAN+rVV10 with spin–orbit coupling": 1.41, "G₀W₀ from r²SCAN, on HSE06's structure": 2.35}, "valence_band_from_the_vacuum_eV": {"HSE06": -5.47, "screened hybrid": -5.77, "r²SCAN+rVV10": -5.34, "rev-vdW-DF2": -5.31, "r²SCAN+rVV10 with spin–orbit coupling": -5.09}, "static_screening_length_in_r²SCAN+rVV10_Å": 44.1, "formation_energy_eV_per_formula_unit": {"HSE06": -1.94, "r²SCAN+rVV10": -1.62, "rev-vdW-DF2": -1.48}}, "formation_energy_when_neutral_eV": {"from fcc Au and solid Se (P3_121)": {"HSE06": 3.44, "r²SCAN+rVV10": 3.52, "rev-vdW-DF2": 3.21}, "on the two limits": "They are lower bounds, since a guest's own compounds with the host's elements may form first, which can raise them by several eV.", "W-rich, with Au from fcc Au": {"HSE06": 2.47, "r²SCAN+rVV10": 2.71, "rev-vdW-DF2": 2.47}, "Se-rich, with Au from fcc Au": {"HSE06": 3.44, "r²SCAN+rVV10": 3.52, "rev-vdW-DF2": 3.21}}, "charge_with_the_Fermi_level_at_mid_gap": {"HSE06": "0", "screened hybrid": "0", "r²SCAN+rVV10": "0", "rev-vdW-DF2": "0"}, "charges_stable_within_the_gap": {"HSE06": [1, 0, -1], "screened hybrid": [1, 0, -1]}, "charge_transition_levels": [{"transition": "(+1/0)", "from_the_vacuum_eV": {"HSE06": -4.71, "screened hybrid": -4.73, "r²SCAN+rVV10": -4.74, "rev-vdW-DF2": -4.77, "r²SCAN+rVV10 with spin–orbit coupling": -4.74}, "above_the_valence_band_eV": {"HSE06": 0.77, "screened hybrid": 1.04, "r²SCAN+rVV10": 0.61, "rev-vdW-DF2": 0.55, "r²SCAN+rVV10 with spin–orbit coupling": 0.35}, "below_the_conduction_band_eV": {"HSE06": 1.31, "screened hybrid": 1.54, "r²SCAN+rVV10": 1.1, "rev-vdW-DF2": 1.05, "r²SCAN+rVV10 with spin–orbit coupling": 1.07}}, {"transition": "(0/-1)", "from_the_vacuum_eV": {"HSE06": -3.77, "screened hybrid": -3.78, "r²SCAN+rVV10": -3.8, "rev-vdW-DF2": -3.81, "r²SCAN+rVV10 with spin–orbit coupling": -3.81}, "above_the_valence_band_eV": {"HSE06": 1.71, "screened hybrid": 1.99, "r²SCAN+rVV10": 1.54, "rev-vdW-DF2": 1.5, "r²SCAN+rVV10 with spin–orbit coupling": 1.28}, "below_the_conduction_band_eV": {"HSE06": 0.37, "screened hybrid": 0.59, "r²SCAN+rVV10": 0.16, "rev-vdW-DF2": 0.1, "r²SCAN+rVV10 with spin–orbit coupling": 0.13}}], "agreement_of_the_methods": "HSE06, r²SCAN+rVV10 and rev-vdW-DF2 agree on the sign of the formation energy from the elements, and span 0.31 eV, or 9% of the largest. HSE06, screened hybrid, r²SCAN+rVV10 and rev-vdW-DF2 agree on its charge at mid-gap. From the vacuum, the 4 functionals' (+1/0) levels span 0.06 eV, or 3% of HSE06's gap. From the vacuum, the 4 functionals' (0/-1) levels span 0.04 eV, or 2% of HSE06's gap.", "states": [{"charge": 1, "method": "HSE06", "net_spin_μB": 0, "structure": "One Au lies 0.30 Å outwards from a site of Se, with 3 W at 2.74 Å.", "Bader_charges_e": ["Au -0.25"], "one_electron_levels_in_the_gap_eV": {"HSE06": ["1.37 (×2): empty, 60% on W, 27% on Se, 13% on Au", "1.98: empty, 39% on Au, 37% on W, 24% on Se"], "r²SCAN+rVV10 with spin–orbit coupling": ["0.69 (×2): empty", "0.75 (×2): empty", "1.30 (×2): empty"]}, "charge_correction_eV": 0.78, "nearest_atoms": ["Au 0.00 0.00 1.94", "W 0.00 -1.89 -0.04", "W -1.64 0.95 -0.04", "W 1.63 0.94 -0.04", "Se -3.26 0.00 1.65", "Se 1.63 -2.82 1.65", "Se 3.25 0.00 1.65", "Se 1.62 2.82 1.65", "Se -1.63 -2.82 1.65", "Se -1.63 2.82 1.65", "Se 0.00 0.00 -1.69"]}, {"charge": 0, "method": "HSE06", "net_spin_μB": 1, "structure": "One Au lies 0.27 Å outwards from a site of Se, with 3 W at 2.71 and 2.75 (×2) Å.", "largest_moments_μB": ["W 0.37", "W 0.34", "Au 0.11", "W -0.06"], "Bader_charges_e": ["Au -0.30"], "one_electron_levels_in_the_gap_eV": {"HSE06": ["0.84: up, filled, 60% on W, 27% on Se, 13% on Au", "1.62: up, empty, 62% on W, 26% on Se, 12% on Au", "1.74: down, empty, 61% on W, 27% on Se, 12% on Au", "1.77: down, empty, 60% on W, 28% on Se, 12% on Au"], "r²SCAN+rVV10 with spin–orbit coupling": ["0.65: filled", "0.98: empty", "1.05: empty", "1.11: empty"]}, "nearest_atoms": ["Au 0.00 0.00 1.91", "W 1.65 0.94 -0.02", "W 0.09 -1.92 -0.06", "W -1.62 1.03 -0.06", "Se -1.57 -2.80 1.64", "Se -3.22 0.04 1.63", "Se 1.64 2.83 1.65", "Se 3.28 0.00 1.65", "Se -1.61 2.87 1.66", "Se 1.68 -2.83 1.66", "Se 0.01 0.01 -1.67"]}, {"charge": -1, "method": "HSE06", "net_spin_μB": 2, "structure": "One Au lies 0.22 Å outwards from a site of Se, with 3 W at 2.73 Å.", "largest_moments_μB": ["W 0.50", "W 0.50", "W 0.50", "Au 0.24", "W -0.07", "W -0.07", "W -0.07"], "Bader_charges_e": ["Au -0.37"], "one_electron_levels_in_the_gap_eV": {"HSE06": ["1.09 (×2): up, filled, 60% on W, 26% on Se, 13% on Au"], "r²SCAN+rVV10 with spin–orbit coupling": ["0.87: filled", "0.91: filled", "1.35: empty", "1.39: empty"]}, "charge_correction_eV": 0.72, "nearest_atoms": ["Au 0.00 0.00 1.86", "W -1.69 0.98 -0.05", "W 1.69 0.98 -0.05", "W 0.00 -1.95 -0.05", "Se -1.64 2.83 1.65", "Se 1.63 -2.83 1.65", "Se 3.27 0.00 1.65", "Se 1.63 2.83 1.65", "Se -3.27 0.00 1.65", "Se -1.64 -2.83 1.65", "Se 0.00 0.00 -1.64"], "next_states_found": [{"higher_by_eV": {"HSE06": 0.12}, "net_spin_μB": 0, "structure": "One Au lies 0.23 Å outwards from a site of Se, with 3 W at 2.71 and 2.74 (×2) Å. Its moments are opposed (a broken-symmetry state), so this isn't a true gap between multiplets."}, {"higher_by_eV": {"HSE06": 0.15}, "net_spin_μB": 0, "structure": "One Au lies 0.25 Å outwards and 0.07 Å sideways from a site of Se, with 3 W at 2.71 (×2) and 2.75 Å."}]}], "run_times": ["r²SCAN+rVV10 single point in our DFT code (48 atoms): 18 s on 4 vCPUs (AMD EPYC).", "r²SCAN+rVV10 rough relaxations of the search, up to eight in turn, in our DFT code, 16 runs (48 atoms): 77 to 2,949 s each on 4 vCPUs (AMD EPYC, Intel Xeon).", "relaxations with a learned potential, and not DFT (48 atoms): 7 s on one shared H100.", "relaxations with the learned potential PET-MAD, and not DFT (48 atoms): 55 s on 16 vCPUs (Intel Xeon).", "r²SCAN+rVV10 single point in our DFT code, 5 runs (108 atoms): 36 to 117 s each on 16 vCPUs (AMD EPYC).", "r²SCAN+rVV10 relaxation in our DFT code, 7 runs (108 atoms): 61 to 271 s each on 16 vCPUs (AMD EPYC, Intel Xeon).", "HSE06 single point in our DFT code (108 atoms): 14 s on one H200.", "HSE06 relaxation in our DFT code, 4 runs (108 atoms): 162 to 535 s each on 16 vCPUs (AMD EPYC).", "HSE06 relaxation in our DFT code (108 atoms): 56 s on one H200.", "HSE06 search for a lower electronic state in our DFT code, 3 runs (108 atoms): 43 to 50 s each on one H200.", "r²SCAN+rVV10 search for a lower electronic state in our DFT code, 4 runs (108 atoms): 486 to 2,098 s each on 16 vCPUs (AMD EPYC, Intel Xeon).", "screened hybrid single point in our DFT code (108 atoms): 24 s on one H100.", "screened hybrid single point with a search for a lower electronic state in our DFT code, 3 runs (108 atoms): 44 to 100 s each on one H200.", "rev-vdW-DF2 single point in our DFT code (108 atoms): 27 s on 16 vCPUs (AMD EPYC).", "rev-vdW-DF2 relaxation with a search for a lower electronic state in our DFT code, 3 runs (108 atoms): 85 to 256 s each on 16 vCPUs (AMD EPYC, Intel Xeon).", "r²SCAN+rVV10 spin–orbit single point in our DFT code (108 atoms): 14 s on one H100.", "r²SCAN+rVV10 spin–orbit single point with a search for a lower electronic state in our DFT code, 3 runs (108 atoms): 18 to 69 s each on one H200."]}